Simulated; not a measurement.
{"formula": "C16H4F10N4", "space_group": "P-1", "property": "refractive index and optical absorption", "method": {"name": "r²SCAN+rVV10 by independent particles, moved to HSE06's gap, without excitons, local fields, phonons or spin–orbit coupling", "program": "dft", "known_error": "In our tests on three crystals of molecules or rare-gas atoms the refractive index was 6 to 9% too high, partly because their relaxed cells are denser than the measured ones."}, "notes": ["Local fields, which are strong in a molecule or a molecular ion, would lower the index most along its bonds, and can halve the birefringence.", "The onsets rest on HSE06's gap, which is too narrow in such crystals, and leave out excitons, which lower a real edge and so take back much of that error, or reverse it. In our two tests, that gap lay 0.3 and 0.4 eV above the measured edge of absorption.", "Coordinates of k are in the reciprocal axes of the conventional cell.", "The remaining notes are on the crystal's structure and ground state.", "In a crystal of molecules, the gap in r²SCAN+rVV10 was typically 35 to 45% narrower than by G₀W₀ in our tests."], "structure": {"cell": {"a": 4.786, "b": 7.011, "c": 10.519, "alpha": 86.58, "beta": 83.93, "gamma": 89.34}, "sites": [["C", "2i", 0.0308, 0.3823, 0.2893], ["C", "2i", 0.1518, 0.2062, 0.0838], ["C", "2i", 0.2489, 0.7018, 0.5291], ["C", "2i", 0.2618, 0.3246, 0.1876], ["C", "2i", 0.2956, 0.3972, 0.6483], ["C", "2i", 0.342, 0.8303, 0.4223], ["C", "2i", 0.3873, 0.5245, 0.5438], ["C", "2i", 0.4372, 0.2174, 0.6628], ["H", "2i", 0.231, 0.9652, 0.411], ["H", "2i", 0.3653, 0.1223, 0.7442], ["N", "2i", 0.0347, 0.7481, 0.6152], ["N", "2i", 0.0818, 0.4466, 0.7332], ["F", "2i", 0.062, 0.7044, 0.9654], ["F", "2i", 0.0645, 0.035, 0.1356], ["F", "2i", 0.3564, 0.1792, 0.9904], ["F", "2i", 0.3908, 0.4793, 0.1283], ["F", "2i", 0.4591, 0.2141, 0.2417]], "relaxed_in": "r²SCAN+rVV10", "starting_structure": "a measured one from the Crystallography Open Database"}, "values": {"refractive_index_at_long_wavelengths": 1.79, "electronic_permittivity": 3.21, "refractive_index_at_589_nm": 1.86, "refractive_index_at_589_nm_by_polarisation": {"at 46° from a": 1.47, "at 33° from b": 1.9, "at 45° from a": 2.15}, "birefringence_at_long_wavelengths": 0.573, "birefringence_at_589_nm": 0.684, "abbe_number": 14, "onset_of_direct_absorption_at_1_per_μm_eV": 3.63, "onset_above_band_gap_eV": 0.33, "onset_of_direct_absorption_at_10_per_μm_eV": 3.98, "direct_absorption_at_589_nm_per_μm": 0, "efficiency_of_an_ideal_solar_cell_0.5_μm_thick_by_direct_absorption_percent": 0.8}, "ground_state": {"method": "r²SCAN+rVV10", "program": "dft", "energy_above_hull_meV_per_atom": 212, "magnetic_order": "none"}, "notes_on_the_results": {"notes": ["Every transition is moved up by 1.12 eV, which makes the least direct gap 3.40 eV, as in HSE06. The band gap in HSE06 is 3.30 eV, and without phonons nothing is absorbed between the two.", "The transition across r²SCAN+rVV10's least direct gap, at the zone-boundary point k = (0, 0.5, 0.5), is weak: its Kane energy 2|p|²/m is 0.01 eV, as a mean over polarisations. The first transition at that point whose mean Kane energy is 1 eV or more lies 0.79 eV higher.", "Some polarisation reaches 1 per μm at 3.58 eV, and each has done so by 4.00 eV. But they don't all reach it at once until 4.29 eV.", "Up to 10 eV, the mean ε₂, smoothed by 0.1 eV, has peaks of 5.0 at 4.1 eV, 3.6 at 5.4 eV, 2.0 at 6.7 eV and 2.0 at 8.2 eV."]}, "run_times": {"this_property": ["HSE06 single point with band energies (34 atoms, 30 k-points, bands at 7 k-points): 33 s on 16 vCPUs (AMD EPYC).", "r²SCAN+rVV10 single point with independent-particle optics (34 atoms, 48 k-points, 12-point k-mesh for the optics, 163 bands, k·p interpolation between the k-points): 18 s on 16 vCPUs (AMD EPYC).", "r²SCAN+rVV10 single point with independent-particle optics (34 atoms, 48 k-points, 1 k-point for the optics, 45 empty bands): 22 s on 16 vCPUs (AMD EPYC).", "Together these used 19 vCPU-minutes."]}}